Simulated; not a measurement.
{"material": "amorphous Ti₀.₆Hf₀.₄O₂ on 4H-SiC", "family": "amorphous insulators on GaN and silicon carbide", "design": {"channel": "4H-SiC", "host": "Ti", "guest": "Hf", "share": 0.4, "nitrogen": 0}, "what": "one cell of amorphous Ti₀.₆Hf₀.₄O₂", "formula": "Hf14Ti21O70", "method": "Quenched from the melt with the learned potential PET-MAD, which also gave the vibrations, and relaxed with its cell in r²SCAN (our DFT code). The gap with vibrations is from one snapshot, so its difference from the gap at rest is noisy. A gap is at Γ. It passes over one filled level for every 20 anions, and up to as many empty ones that are spread over fewer than ten atoms. The optical permittivity is from r²SCAN in VASP.", "check_against_measurements": {"summary": "Barriers for holes were compared with 18 photoemission values from three groups, mostly of simple oxides on GaN. A change of insulator within one group's values was 0.63 eV off, against 1.03 eV for predicting no change, but among the metal oxides alone it was hardly better than predicting no change. Barriers for electrons failed the same check (1.6 eV off, no better than no change), and oxynitrides, the interface's own dipole and the other properties are unchecked.", "properties": {"barrier for holes": {"bar": "missed, with an error in a change of 0.63 eV, where 0.5 was allowed and predicting no change gives 1.03", "least_change_taken_as_resolved": "0.65 eV"}}, "failed": {"barrier for electrons": "an error in a change of 1.63 eV, against a bar of 0.50 and 1.60 for predicting no change"}}, "known_limit": "Against 12 measured cases on GaN and SiC, ten of this method's conduction edges were within about 0.8 eV, as often high as low. MgO's was about 3 eV too low, and that of an oxide of Al and Ti 1.5 eV too high. So a change in the barrier for electrons between insulators was no better than predicting none.", "caveats": ["By our own rule, a cell is partly crystallised if its cations' strongest Bragg peak is over half a perfect crystal's. Glassy ones have 0.15 to 0.4 of it, and some lie between.", "The hybrid's gaps of these glasses can miss those of real films by about 2 eV either way. Silica's is 9.9 eV against a measured 8.9 (Afanas'ev and Stesmans, 2000), and MgO's barriers on GaN are 2.3 eV for holes and 0.1 for electrons, against a measured 1.2 and 2.8 (Supardan and colleagues, 2019)."], "quench_ps": 14.1, "partly_crystallised": false, "density_g_cm3": 5.328, "optical_permittivity_zz": 4.321, "gap_ev": {"r2scan": 3.686, "hse06": 4.935, "dielectric_dependent_pbe0": 5.52, "dielectric_dependent_pbe0_with_vibrations": 5.211}, "cations": {"Hf": {"anions_around": 6.286, "median_bond_angstrom": 2.106}, "Ti": {"anions_around": 5.238, "median_bond_angstrom": 1.9}}, "largest_force_left_ev_angstrom": 0.035, "structure_from_learned_potential": {"lattice_angstrom": [[11.316, 0.0, 0.0], [0.0, 11.316, 0.0], [0.0, 0.0, 11.316]], "sites_fractional": [["Ti", 0.4198, 0.018, 0.8573], ["O", 0.9819, 0.7351, 0.2996], ["Ti", 0.8071, 0.6573, 0.7251], ["Ti", 0.7525, 0.0953, 0.9891], ["Hf", 0.5467, 0.4471, 0.7322], ["O", 0.9225, 0.6577, 0.8655], ["O", 0.4937, 0.8515, 0.8406], ["Ti", 0.9868, 0.5059, 0.8263], ["Ti", 0.9254, 0.7278, 0.4477], ["O", 0.0557, 0.3466, 0.7607], ["Ti", 0.956, 0.68, 0.1559], ["O", 0.4647, 0.502, 0.572], ["O", 0.567, 0.4496, 0.9099], ["O", 0.9692, 0.5621, 0.4581], ["O", 0.7288, 0.2133, 0.3491], ["O", 0.7296, 0.3511, 0.1344], ["O", 0.1164, 0.7137, 0.5203], ["Hf", 0.3598, 0.7397, 0.8523], ["O", 0.2994, 0.9041, 0.9354], ["O", 0.8941, 0.5225, 0.6972], ["O", 0.93, 0.0553, 0.2425], ["Ti", 0.6549, 0.1455, 0.746], ["O", 0.1046, 0.1469, 0.3933], ["Hf", 0.0461, 0.2169, 0.5556], ["Hf", 0.345, 0.1455, 0.153], ["O", 0.3451, 0.4214, 0.0562], ["Ti", 0.7548, 0.1146, 0.4678], ["O", 0.7462, 0.7946, 0.8326], ["O", 0.1484, 0.5195, 0.8767], ["O", 0.1184, 0.9489, 0.6354], ["O", 0.7608, 0.9846, 0.6931], ["O", 0.098, 0.4073, 0.1285], ["O", 0.9143, 0.0851, 0.4974], ["O", 0.1112, 0.9345, 0.2165], ["Hf", 0.9318, 0.9491, 0.6319], ["O", 0.6816, 0.1749, 0.5934], ["O", 0.4148, 0.0914, 0.3063], ["Ti", 0.0305, 0.0003, 0.3453], ["Hf", 0.2028, 0.5266, 0.0394], ["O", 0.3002, 0.3096, 0.267], ["O", 0.5553, 0.2614, 0.7923], ["O", 0.8646, 0.7757, 0.0697], ["Hf", 0.2243, 0.8283, 0.0976], ["Hf", 0.1222, 0.2918, 0.2759], ["O", 0.2098, 0.2586, 0.6206], ["Ti", 0.3664, 0.9378, 0.3186], ["O", 0.1985, 0.5075, 0.6293], ["O", 0.9411, 0.3283, 0.2795], ["Hf", 0.9017, 0.3757, 0.1086], ["O", 0.8669, 0.9828, 0.9911], ["O", 0.9195, 0.4014, 0.9277], ["O", 0.5302, 0.0303, 0.7185], ["O", 0.5425, 0.3653, 0.3342], ["Ti", 0.2179, 0.3782, 0.7196], ["Ti", 0.8989, 0.4155, 0.4183], ["O", 0.2988, 0.0525, 0.7714], ["O", 0.4427, 0.6169, 0.759], ["O", 0.6731, 0.1196, 0.1262], ["O", 0.2373, 0.7958, 0.7408], ["O", 0.362, 0.3789, 0.8008], ["Ti", 0.6384, 0.8201, 0.443], ["O", 0.0984, 0.3793, 0.437], ["O", 0.8847, 0.5424, 0.1533], ["O", 0.9004, 0.3151, 0.5382], ["Ti", 0.4245, 0.4031, 0.2244], ["Hf", 0.0245, 0.0426, 0.0838], ["O", 0.921, 0.199, 0.0401], ["O", 0.5621, 0.6413, 0.4444], ["O", 0.3022, 0.7787, 0.2545], ["O", 0.6399, 0.0294, 0.898], ["O", 0.4046, 0.1412, 0.9745], ["Ti", 0.1404, 0.5421, 0.4854], ["O", 0.3638, 0.7318, 0.5407], ["Hf", 0.4565, 0.3259, 0.9458], ["Hf", 0.1526, 0.9547, 0.8242], ["O", 0.4919, 0.2767, 0.1315], ["Hf", 0.3935, 0.6704, 0.3558], ["O", 0.8706, 0.7632, 0.6189], ["Ti", 0.8836, 0.8218, 0.9182], ["O", 0.7877, 0.1917, 0.8489], ["O", 0.2563, 0.5601, 0.3819], ["O", 0.6894, 0.97, 0.4377], ["Ti", 0.6333, 0.8983, 0.7474], ["O", 0.4443, 0.5598, 0.231], ["O", 0.4961, 0.8408, 0.3539], ["Ti", 0.6462, 0.2511, 0.2167], ["O", 0.9837, 0.1256, 0.7025], ["O", 0.0848, 0.8896, 0.9952], ["O", 0.975, 0.8877, 0.4598], ["O", 0.3312, 0.9685, 0.1501], ["O", 0.978, 0.8932, 0.7987], ["O", 0.7707, 0.7436, 0.4029], ["O", 0.7535, 0.4761, 0.4002], ["Hf", 0.9658, 0.2207, 0.8551], ["O", 0.6449, 0.388, 0.5933], ["O", 0.1636, 0.1593, 0.1507], ["Ti", 0.2131, 0.8281, 0.569], ["O", 0.1123, 0.6689, 0.107], ["O", 0.6585, 0.5963, 0.6964], ["O", 0.2604, 0.9241, 0.441], ["Ti", 0.6049, 0.4597, 0.4622], ["O", 0.0895, 0.1045, 0.9151], ["O", 0.598, 0.8088, 0.6081], ["Ti", 0.4946, 0.6624, 0.606], ["O", 0.3083, 0.6808, 0.0096]]}, "structure_after_r2scan": {"lattice_angstrom": [[11.212, -0.162, 0.132], [-0.162, 11.381, -0.157], [0.132, -0.157, 11.301]], "sites_fractional": [["Ti", 0.4219, 0.0152, 0.861], ["O", 0.9873, 0.7314, 0.2982], ["Ti", 0.8088, 0.6537, 0.7248], ["Ti", 0.7506, 0.0952, 0.997], ["Hf", 0.5438, 0.4449, 0.7267], ["O", 0.925, 0.6567, 0.8669], ["O", 0.4943, 0.8508, 0.8444], ["Ti", 0.9851, 0.5053, 0.8267], ["Ti", 0.9303, 0.7282, 0.4472], ["O", 0.0532, 0.345, 0.7518], ["Ti", 0.9484, 0.6794, 0.1548], ["O", 0.4617, 0.4993, 0.5699], ["O", 0.5673, 0.4521, 0.9043], ["O", 0.9717, 0.5636, 0.4594], ["O", 0.718, 0.2149, 0.3551], ["O", 0.7278, 0.3395, 0.1382], ["O", 0.1207, 0.719, 0.5139], ["Hf", 0.3569, 0.7394, 0.8519], ["O", 0.2969, 0.9024, 0.9391], ["O", 0.8941, 0.5173, 0.6986], ["O", 0.9225, 0.0588, 0.2451], ["Ti", 0.6569, 0.1425, 0.7534], ["O", 0.1047, 0.1528, 0.3929], ["Hf", 0.0444, 0.2254, 0.5578], ["Hf", 0.3454, 0.1481, 0.154], ["O", 0.3429, 0.4245, 0.0541], ["Ti", 0.7592, 0.1181, 0.4681], ["O", 0.7455, 0.7887, 0.8334], ["O", 0.1503, 0.5149, 0.8754], ["O", 0.1227, 0.9473, 0.6384], ["O", 0.7652, 0.9808, 0.6989], ["O", 0.0974, 0.4071, 0.1297], ["O", 0.9185, 0.0853, 0.4981], ["O", 0.1039, 0.9371, 0.2185], ["Hf", 0.9357, 0.9513, 0.6335], ["O", 0.6962, 0.1712, 0.6032], ["O", 0.4294, 0.0973, 0.2992], ["Ti", 0.0225, 0.0076, 0.3471], ["Hf", 0.2015, 0.528, 0.0382], ["O", 0.2999, 0.3114, 0.2645], ["O", 0.556, 0.2587, 0.7932], ["O", 0.8576, 0.7739, 0.0731], ["Hf", 0.2201, 0.8303, 0.1013], ["Hf", 0.1207, 0.2941, 0.2748], ["O", 0.2147, 0.2673, 0.6127], ["Ti", 0.3784, 0.9431, 0.3161], ["O", 0.1963, 0.5142, 0.6285], ["O", 0.9379, 0.3276, 0.2809], ["Hf", 0.9007, 0.3742, 0.1121], ["O", 0.8603, 0.9802, 0.996], ["O", 0.9225, 0.399, 0.9304], ["O", 0.5343, 0.0235, 0.7204], ["O", 0.5371, 0.3688, 0.3297], ["Ti", 0.2192, 0.3851, 0.715], ["Ti", 0.8976, 0.4161, 0.4212], ["O", 0.3038, 0.0462, 0.773], ["O", 0.4415, 0.6187, 0.7566], ["O", 0.6623, 0.1115, 0.1326], ["O", 0.2373, 0.7945, 0.7403], ["O", 0.3629, 0.3798, 0.7969], ["Ti", 0.642, 0.8193, 0.4417], ["O", 0.0972, 0.3831, 0.4375], ["O", 0.8779, 0.5396, 0.1569], ["O", 0.8948, 0.3133, 0.5364], ["Ti", 0.424, 0.4102, 0.2178], ["Hf", 0.0207, 0.0426, 0.0853], ["O", 0.9207, 0.1972, 0.0431], ["O", 0.5601, 0.6412, 0.4405], ["O", 0.3034, 0.7822, 0.2522], ["O", 0.6359, 0.0322, 0.9027], ["O", 0.4011, 0.1412, 0.9758], ["Ti", 0.1423, 0.5463, 0.4841], ["O", 0.3647, 0.7295, 0.5378], ["Hf", 0.4555, 0.3277, 0.9426], ["Hf", 0.1527, 0.9507, 0.8273], ["O", 0.4916, 0.2832, 0.1251], ["Hf", 0.3959, 0.6761, 0.3488], ["O", 0.8748, 0.758, 0.6199], ["Ti", 0.8812, 0.8203, 0.9216], ["O", 0.7903, 0.1889, 0.8552], ["O", 0.2587, 0.5602, 0.3748], ["O", 0.6946, 0.9706, 0.4437], ["Ti", 0.6353, 0.8935, 0.7484], ["O", 0.4502, 0.5656, 0.2233], ["O", 0.5044, 0.8418, 0.3473], ["Ti", 0.6366, 0.2453, 0.2226], ["O", 0.9856, 0.126, 0.7018], ["O", 0.0791, 0.8883, 0.9972], ["O", 0.9767, 0.8893, 0.46], ["O", 0.3277, 0.9725, 0.1535], ["O", 0.9753, 0.8937, 0.8003], ["O", 0.7745, 0.7447, 0.4017], ["O", 0.7543, 0.4784, 0.404], ["Hf", 0.9692, 0.2195, 0.8568], ["O", 0.633, 0.376, 0.5841], ["O", 0.1613, 0.1592, 0.1506], ["Ti", 0.2205, 0.8314, 0.5693], ["O", 0.1053, 0.6681, 0.1018], ["O", 0.6609, 0.5913, 0.6878], ["O", 0.2799, 0.9276, 0.4454], ["Ti", 0.6005, 0.4575, 0.4597], ["O", 0.0884, 0.1023, 0.9147], ["O", 0.6, 0.8057, 0.6076], ["Ti", 0.4919, 0.6598, 0.6019], ["O", 0.3071, 0.6826, 0.0103]]}, "run_times": ["r²SCAN and HSE06 on the channel's crystal in our DFT code (8 atoms): 8 s on 16 vCPUs (Intel Xeon).", "melt, quench and vibrations of the glass with PET-MAD, 6 runs (105 atoms): 894 to 1,101 s each on 4 vCPUs (Intel Xeon).", "r²SCAN relaxation of the glass in our DFT code, 6 runs (105 atoms): 194 to 494 s each on 16 vCPUs (AMD EPYC).", "levels of the glass in our DFT code, once with HSE06 and twice with dielectric-dependent PBE0, 6 runs (105 atoms): 345 to 821 s each on 16 vCPUs (AMD EPYC, Intel Xeon).", "melt and quench of the insulator on the channel with PET-MAD, 10 runs (276 atoms): 770 to 1,872 s each on 16 vCPUs (AMD EPYC, Intel Xeon).", "r²SCAN relaxation of the stack in our DFT code, 10 runs (372 atoms): 232 to 627 s each on 16 vCPUs (AMD EPYC, Intel Xeon)."]}